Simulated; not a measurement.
{"formula": "Zr2N2S", "space_group": "P-3m1", "property": "lattice thermal conductivity", "of": {"temperature_K": 600}, "method": {"name": "the phonons' Boltzmann equation with three-phonon, four-phonon and isotope scattering, and wave-like tunnelling between branches, on forces from r²SCAN", "program": "The DFT code, phono3py 4.13 and FourPhonon 1.3, with our own scripts for the force constants", "known_error": "In our test of r²SCAN near 300 K on 44 crystals that are bonded in three dimensions, it lay typically 13% above single crystals' measured values and 50% above polycrystals', and one in ten was off by a factor of 2."}, "notes": ["The conductivity is a mean over directions, for the perfect lattice as it is at 0 K, whether or not that survives to this temperature.", "The force constants were fitted to the forces in 114 randomly displaced supercells, with Born charges found by perturbation theory with r²SCAN.", "The strongest bonds set the cubic forces' share, which says little of a loosely held atom.", "The carriers' medians are weighted by the heat that each mode carries, and that of the free path needn't be the product of the other two. These medians follow whichever modes still carry the heat, so more scattering can raise them.", "The carriers' speed along a direction is only its part that way, and the figures that name no direction are of the mean.", "Branches are counted from the lowest at each wavevector.", "The phonons' mesh has 2,601 wavevectors, and a listed mode's share of the heat is that of all its equivalent wavevectors together. The modes nearest Γ also stand for the longer waves that the mesh misses, so their shares, and those of the lowest frequencies, depend on the mesh.", "Tunnelling between branches is in the conductivity, and is left out of the shares of the heat and of the medians.", "The grains' walls are taken to scatter every phonon. The values by axis within one grain have the bulk crystal's tunnelling.", "Wavevectors q are in the reciprocal axes of the conventional cell.", "The remaining notes are on the crystal's structure and ground state.", "A real form can lie above another if it is made at high pressure or temperature. DFT can also misrank two forms, as r²SCAN puts rutile above anatase, and hcp Co above bcc."], "structure": {"cell": {"a": 3.618, "c": 6.439}, "sites": [["Zr", "2d", "1/3", "2/3", 0.296], ["N", "2d", "1/3", "2/3", 0.6342], ["S", "1a", 0, 0, 0]], "relaxed_in": "r²SCAN", "starting_structure": "a measured one from the Crystallography Open Database"}, "values": {"conductivity_W_per_m_K": 7.5, "conductivity_by_axis_W_per_m_K": {"a": 9.1, "b": 9.1, "c": 4.3}, "isotopically_pure_conductivity_W_per_m_K": 7.6, "conductivity_in_100_nm_grains_W_per_m_K": 5.8, "conductivity_by_axis_within_one_100_nm_grain_W_per_m_K": {"a": 7.2, "b": 7.2, "c": 3.2}, "frequency_below_which_heat_is_carried_in_100_nm_grains_cm-1": {"50%": 131, "90%": 282}, "percent_of_heat_by_the_lowest_three_branches_in_100_nm_grains": 70, "lattice_thermal_diffusivity_mm2_per_s": 2.8, "isochoric_heat_capacity_MJ_per_m3_K": 2.65, "heat_carriers": {"median_free_path_nm": 12, "median_speed_km_per_s": 3.3, "median_lifetime_ps": 4.0, "percent_of_heat_capacity_that_carries_half_the_heat": 3.0}, "heat_carriers_along_the_best_direction": {"median_speed_km_per_s": 2.5, "median_lifetime_ps": 3.8, "percent_of_heat_capacity_that_carries_half_the_heat": 2.3}, "heat_carriers_along_the_worst_direction": {"median_speed_km_per_s": 2.4, "median_lifetime_ps": 5.4, "percent_of_heat_capacity_that_carries_half_the_heat": 0.57}, "frequency_below_which_heat_is_carried_cm-1": {"50%": 116, "90%": 253}, "percent_of_heat_by_frequency_cm-1": {"0 to 50": 18, "50 to 100": 25, "100 to 150": 24, "150 to 200": 15, "200 to 250": 7, "250 to 300": 4, "300 to 350": 1, "350 to 400": 0, "400 to 450": 1, "450 to 500": 2, "over 500": 3}, "percent_of_heat_by_branch": {"1": 23, "2": 26, "3": 27, "4": 5, "5": 3, "6": 3, "7 to 15": 12}, "modes_that_carry_the_most_heat": [{"branch": 3, "at": "q = (1/17, 0, 0)", "equivalent_wavevectors": 6, "frequency_cm-1": 46, "speed_km_per_s": 7.3, "lifetime_ps": 38, "percent_of_heat": 6.6}, {"branch": 1, "at": "q = (1/17, 0, 0)", "equivalent_wavevectors": 6, "frequency_cm-1": 23, "speed_km_per_s": 3.8, "lifetime_ps": 51, "percent_of_heat": 2.4}, {"branch": 1, "at": "q = (0, 1/17, 1/9)", "equivalent_wavevectors": 6, "frequency_cm-1": 35, "speed_km_per_s": 4.1, "lifetime_ps": 46, "percent_of_heat": 2.3}, {"branch": 3, "at": "q = (0, 0, 1/9)", "equivalent_wavevectors": 2, "frequency_cm-1": 40, "speed_km_per_s": 6.8, "lifetime_ps": 29, "percent_of_heat": 1.5}, {"branch": 2, "at": "q = (1/17, 0, 1/9)", "equivalent_wavevectors": 6, "frequency_cm-1": 35, "speed_km_per_s": 4.1, "lifetime_ps": 27, "percent_of_heat": 1.3}, {"branch": 3, "at": "q = (1/17, 1/17, 0)", "equivalent_wavevectors": 6, "frequency_cm-1": 78, "speed_km_per_s": 6.9, "lifetime_ps": 11, "percent_of_heat": 1.2}, {"branch": 3, "at": "q = (1/17, 1/17, 1/9)", "equivalent_wavevectors": 12, "frequency_cm-1": 86, "speed_km_per_s": 6.5, "lifetime_ps": 6.3, "percent_of_heat": 1.2}, {"branch": 3, "at": "q = (1/17, 0, 1/9)", "equivalent_wavevectors": 6, "frequency_cm-1": 63, "speed_km_per_s": 7.0, "lifetime_ps": 7.5, "percent_of_heat": 1.1}], "heat_capacity_weighted_anharmonic_linewidth_percent_of_frequency": 2.2, "cubic_forces_at_classical_thermal_displacements_percent_of_harmonic": 18, "four_phonon_percent_of_heat_carrying_phonons_scattering": 9, "tunnelling_percent_of_conductivity": 2}, "ground_state": {"method": "r²SCAN", "program": "dft", "energy_above_hull_meV_per_atom": 11, "magnetic_order": "none"}, "notes_on_the_results": {"notes": ["The conductivity would be 13% higher without four-phonon scattering, and 3% lower in the relaxation-time approximation.", "Our own correction for the longest sound waves, which phono3py's mesh samples poorly, gives 8% of the conductivity.", "Tunnelling isn't calculated again for the mean values without four-phonon scattering, with one isotope of each element and in grains, but is held at 0.18 W/(m K).", "By the fitted force constants, the lowest optical mode at Γ is 163 cm⁻¹, moving the atoms mostly perpendicular to c, with 97% of its kinetic energy on Zr; and the lowest mode of the waves that double the cell, at A, is 79 cm⁻¹, moving the atoms mostly perpendicular to c, with 89% of its kinetic energy on Zr and 11% on N.", "A separate calculation of its harmonic spectrum, by frozen waves, found no imaginary mode at its own wavevectors.", "The remaining notes are on the crystal's structure and ground state.", "The crystal lies 11 meV per atom above another structure of this formula, a measured one (COD 4124514) in space group P6_3/mmc.", "At its size, the gap in r²SCAN is typically 20 to 40% too narrow, by our tests, and can be under half the real one."]}, "run_times": {"this_property": ["Drawing of randomly displaced supercells: 1 s on 4 vCPUs (AMD EPYC).", "r²SCAN single point, 114 runs: from 10 s (20 atoms, 20 k-points) to 24 s (30 atoms, 18 k-points) on 4 vCPUs (AMD EPYC), summing to 30 min.", "r²SCAN single point, 4 runs (30 atoms): from 14 s (36 k-points) to 18 s (48 k-points) on 16 vCPUs (AMD EPYC), summing to 64 s.", "r²SCAN DFPT permittivity and Born charges with their ground state (5 atoms, 243 k-points, further k-points of its own for the field's response): 18 s on 4 vCPUs (AMD EPYC).", "phono3py and FourPhonon, phonon Boltzmann transport with three-phonon scattering and randomly sampled four-phonon processes, after a fit of force constants to given forces (5 atoms, 2,601 three-phonon q-points): 3.3 min on 16 vCPUs (Intel Xeon).", "Together these used 3.2 vCPU-hours."]}}